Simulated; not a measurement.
{"material": "amorphous Zr₁O₁.₇₁N₀.₁₉ on 3C-SiC", "family": "amorphous insulators on silicon, germanium and other cubic channels", "design": {"channel": "3C-SiC", "host": "Zr", "guest": null, "share": 0.2, "nitrogen": 0.1}, "what": "one periodic stack of amorphous Zr₁O₁.₇₁N₀.₁₉ and 3C-SiC(001), with two interfaces", "formula": "Zr28C60N8O64Si70", "method": "A stack is periodic, with two abrupt interfaces on 3C-SiC(001), and has no native oxide, interlayer, hydrogen or fixed charge. Both of the channel's faces end in Si. The insulator has just enough extra anions to take the electrons of the faces' cut bonds. The insulator was melted and quenched between the faces by the learned potential PET-MAD, with every mass set to 25 u, under restraints that keep the channel whole, its back bonds free of anions, the anions apart and the film unpolarised. Then r²SCAN relaxed it for up to about eight steps at one k-point, with the channel's inner planes held, and lined up the two sides by the potentials at their atoms. The insulator's edges are medians over 6 cells of the glass alone, which PET-MAD quenched and r²SCAN relaxed. They are from PBE0 with 1/ε∞ of exact exchange, in one snapshot of PET-MAD's zero-point and 300 K vibrations. The channel's edges are HSE06's at r²SCAN's lattice, with the valence edge raised as spin–orbit coupling raises r²SCAN's. The code is our DFT code, but for the channel's lattice and spin–orbit shift and the glass's ε∞, which are VASP's.", "check_against_measurements": {"summary": "This method failed its check, against internal photoemission from one group on 12 channels and photoemission from seven groups on silicon. Between channels, a change in the insulator's conduction edge over the channel's valence edge was 0.68 eV off (root mean square), where 0.5 was allowed and predicting no change gives 0.70. A change of insulator was 0.69 eV off for electrons, against 0.64, and 0.87 for holes, against 0.92. Without silica, both were about twice as far off as predicting no change. Against internal photoemission, the conduction edges of insulators other than silica lay 0.5 eV too low on silicon, on average, and 0.5 eV too high on germanium. Barriers for holes were 0.7 eV too high on average, and Al₂O₃'s and HfO₂'s on silicon 0.9 to 2.3 eV too high. Nine of the alloy channels weren't compared, SiGe among them. The channel's gap, which the barrier for electrons subtracts, is unchecked, as are the density, the permittivity and the bonds.", "properties": {}}, "caveats": ["The potential feels no long-range field, and it sets where the ions near the interface end up, and so the interface's dipole. Melting eight pairs again in r²SCAN moved their mean barriers by up to 0.7 eV, and the standard errors leave that out.", "A stack has a gap if r²SCAN gives it over 0.3 eV at its one k-point. The others are averaged in, and the mean is unsound if they are the majority.", "By our own rule, a cell is partly crystallised if its cations' strongest Bragg peak is over half a perfect crystal's. Glassy ones have 0.15 to 0.4 of it, and some lie between.", "The hybrid's gaps of these glasses can miss those of real films by about 2 eV either way. Silica's is 9.9 eV against a measured 8.9 (Afanas'ev and Stesmans, 2000)."], "this_stack": {"electron_barrier_ev": 1.359, "hole_barrier_ev": 1.157, "r2scan_gap_at_one_k_point_ev": 2.393}, "mean_of_all_stacks": {"electron_barrier_ev": 1.655, "hole_barrier_ev": 0.86, "percent_with_a_gap": 100.0}, "partly_crystallised": false, "strongest_bragg_peak_of_the_cations": 0.486, "mean_atom_of_the_channel_faces": {"bonds_to_insulator_anions": 2.0, "bonds_to_insulator_cations": 0.0, "bonds_along_the_face": 0.0, "share_with_under_four_bonds": 0.0}, "largest_force_left_ev_angstrom": 0.081, "quench_ps": 14.1, "structure_from_learned_potential": {"lattice_angstrom": [[8.708, 4.354, 0.0], [-4.354, 8.708, 0.0], [0.0, 0.0, 28.526]], "sites_fractional": [["Si", 0.9661, 0.0042, 0.4644], ["Si", 0.3208, 0.1048, 0.4582], ["Si", 0.1804, 0.394, 0.4502], ["Si", 0.4781, 0.4859, 0.4567], ["Si", 0.4005, 0.7971, 0.4598], ["Si", 0.6846, 0.8932, 0.4535], ["Si", 0.6102, 0.2055, 0.4581], ["Si", 0.8954, 0.2989, 0.4594], ["Si", 0.8265, 0.616, 0.4605], ["Si", 0.1231, 0.7091, 0.4594], ["C", 0.2487, 0.2441, 0.4181], ["C", 0.3546, 0.9498, 0.4207], ["C", 0.4519, 0.6457, 0.4215], ["C", 0.5502, 0.3496, 0.419], ["C", 0.6475, 0.0517, 0.4193], ["C", 0.7524, 0.7468, 0.4191], ["C", 0.8495, 0.4552, 0.4231], ["C", 0.9445, 0.1493, 0.4211], ["C", 0.0519, 0.8597, 0.4247], ["C", 0.148, 0.5549, 0.4182], ["Si", 0.0967, 0.1948, 0.3817], ["Si", 0.2004, 0.9048, 0.3835], ["Si", 0.3005, 0.6002, 0.381], ["Si", 0.3995, 0.2984, 0.3804], ["Si", 0.4994, 0.0002, 0.381], ["Si", 0.6012, 0.696, 0.3817], ["Si", 0.7006, 0.4034, 0.3823], ["Si", 0.7983, 0.0998, 0.3813], ["Si", 0.9034, 0.8026, 0.3823], ["Si", 0.9978, 0.5023, 0.3813], ["C", 0.15, 0.05, 0.3434], ["C", 0.45, 0.15, 0.3434], ["C", 0.35, 0.45, 0.3434], ["C", 0.65, 0.55, 0.3434], ["C", 0.55, 0.85, 0.3434], ["C", 0.85, 0.95, 0.3434], ["C", 0.75, 0.25, 0.3434], ["C", 0.05, 0.35, 0.3434], ["C", 0.95, 0.65, 0.3434], ["C", 0.25, 0.75, 0.3434], ["Si", 0.0, 0.0, 0.3053], ["Si", 0.3, 0.1, 0.3053], ["Si", 0.2, 0.4, 0.3053], ["Si", 0.5, 0.5, 0.3053], ["Si", 0.4, 0.8, 0.3053], ["Si", 0.7, 0.9, 0.3053], ["Si", 0.6, 0.2, 0.3053], ["Si", 0.9, 0.3, 0.3053], ["Si", 0.8, 0.6, 0.3053], ["Si", 0.1, 0.7, 0.3053], ["C", 0.25, 0.25, 0.2671], ["C", 0.35, 0.95, 0.2671], ["C", 0.45, 0.65, 0.2671], ["C", 0.55, 0.35, 0.2671], ["C", 0.65, 0.05, 0.2671], ["C", 0.75, 0.75, 0.2671], ["C", 0.85, 0.45, 0.2671], ["C", 0.95, 0.15, 0.2671], ["C", 0.05, 0.85, 0.2671], ["C", 0.15, 0.55, 0.2671], ["Si", 0.1, 0.2, 0.2289], ["Si", 0.2, 0.9, 0.2289], ["Si", 0.3, 0.6, 0.2289], ["Si", 0.4, 0.3, 0.2289], ["Si", 0.5, 1.0, 0.2289], ["Si", 0.6, 0.7, 0.2289], ["Si", 0.7, 0.4, 0.2289], ["Si", 0.8, 0.1, 0.2289], ["Si", 0.9, 0.8, 0.2289], ["Si", 1.0, 0.5, 0.2289], ["C", 0.15, 0.05, 0.1908], ["C", 0.45, 0.15, 0.1908], ["C", 0.35, 0.45, 0.1908], ["C", 0.65, 0.55, 0.1908], ["C", 0.55, 0.85, 0.1908], ["C", 0.85, 0.95, 0.1908], ["C", 0.75, 0.25, 0.1908], ["C", 0.05, 0.35, 0.1908], ["C", 0.95, 0.65, 0.1908], ["C", 0.25, 0.75, 0.1908], ["Si", 0.0, 0.0, 0.1526], ["Si", 0.3, 0.1, 0.1526], ["Si", 0.2, 0.4, 0.1526], ["Si", 0.5, 0.5, 0.1526], ["Si", 0.4, 0.8, 0.1526], ["Si", 0.7, 0.9, 0.1526], ["Si", 0.6, 0.2, 0.1526], ["Si", 0.9, 0.3, 0.1526], ["Si", 0.8, 0.6, 0.1526], ["Si", 0.1, 0.7, 0.1526], ["C", 0.25, 0.25, 0.1145], ["C", 0.35, 0.95, 0.1145], ["C", 0.45, 0.65, 0.1145], ["C", 0.55, 0.35, 0.1145], ["C", 0.65, 0.05, 0.1145], ["C", 0.75, 0.75, 0.1145], ["C", 0.85, 0.45, 0.1145], ["C", 0.95, 0.15, 0.1145], ["C", 0.05, 0.85, 0.1145], ["C", 0.15, 0.55, 0.1145], ["Si", 0.0973, 0.2031, 0.0781], ["Si", 0.2031, 0.9029, 0.0754], ["Si", 0.3008, 0.6048, 0.0768], ["Si", 0.3977, 0.3025, 0.0767], ["Si", 0.4993, 0.998, 0.0722], ["Si", 0.6032, 0.698, 0.0745], ["Si", 0.6991, 0.3953, 0.0761], ["Si", 0.7969, 0.0945, 0.0747], ["Si", 0.8999, 0.7971, 0.0764], ["Si", 0.9989, 0.5007, 0.0778], ["C", 0.1445, 0.0557, 0.0402], ["C", 0.4381, 0.1534, 0.0354], ["C", 0.3489, 0.456, 0.0401], ["C", 0.6518, 0.5426, 0.0379], ["C", 0.5587, 0.8455, 0.0306], ["C", 0.8501, 0.9422, 0.0364], ["C", 0.7431, 0.2425, 0.0354], ["C", 0.0457, 0.353, 0.0401], ["C", 0.9513, 0.646, 0.0388], ["C", 0.2566, 0.7546, 0.0356], ["Si", 0.0019, 0.9975, 0.0018], ["Si", 0.2697, 0.1363, 0.0001], ["Si", 0.1927, 0.4223, 0.0045], ["Si", 0.4978, 0.4971, 0.9996], ["Si", 0.4155, 0.7682, 0.9936], ["Si", 0.7273, 0.8682, 0.9908], ["Si", 0.5816, 0.2112, 0.9965], ["Si", 0.9012, 0.2927, 0.0016], ["Si", 0.8073, 0.5773, 0.0006], ["Si", 0.099, 0.706, 0.002], ["O", 0.1603, 0.0838, 0.8016], ["N", 0.3266, 0.6656, 0.6607], ["Zr", 0.9125, 0.4538, 0.7828], ["Zr", 0.4001, 0.466, 0.6637], ["O", 0.0022, 0.8259, 0.7988], ["Zr", 0.2927, 0.1928, 0.7439], ["O", 0.2439, 0.049, 0.9532], ["O", 0.0312, 0.3971, 0.8412], ["O", 0.9179, 0.4798, 0.5612], ["O", 0.2781, 0.3254, 0.8054], ["O", 0.6239, 0.3977, 0.79], ["O", 0.7207, 0.2791, 0.5875], ["O", 0.4578, 0.632, 0.7627], ["O", 0.4841, 0.9299, 0.6603], ["Zr", 0.7013, 0.4588, 0.5596], ["O", 0.2758, 0.9473, 0.6025], ["O", 0.9745, 0.0834, 0.5165], ["O", 0.5414, 0.4669, 0.5093], ["O", 0.4055, 0.8521, 0.9434], ["N", 0.8596, 0.434, 0.9656], ["O", 0.1448, 0.5613, 0.9734], ["Zr", 0.8657, 0.3959, 0.8919], ["O", 0.9295, 0.7216, 0.6964], ["Zr", 0.7967, 0.1081, 0.563], ["Zr", 0.6211, 0.2715, 0.7257], ["O", 0.9227, 0.4322, 0.6606], ["O", 0.3673, 0.9511, 0.7552], ["O", 0.0778, 0.8452, 0.554], ["Zr", 0.4339, 0.7871, 0.7107], ["O", 0.2412, 0.6731, 0.8383], ["Zr", 0.4046, 0.7049, 0.8866], ["O", 0.3276, 0.2232, 0.883], ["O", 0.4624, 0.1687, 0.4857], ["O", 0.8057, 0.5349, 0.844], ["O", 0.8183, 0.9321, 0.485], ["Zr", 0.4242, 0.093, 0.6217], ["Zr", 0.1434, 0.2196, 0.8519], ["O", 0.5435, 0.3582, 0.972], ["O", 0.694, 0.2967, 0.88], ["O", 0.9795, 0.6612, 0.487], ["Zr", 0.1349, 0.0631, 0.5658], ["O", 0.7569, 0.9862, 0.8266], ["Zr", 0.855, 0.8455, 0.7534], ["Zr", 0.4034, 0.0379, 0.91], ["O", 0.7417, 0.6289, 0.6051], ["N", 0.4479, 0.6198, 0.962], ["Zr", 0.7741, 0.581, 0.6772], ["O", 0.0485, 0.3479, 0.483], ["Zr", 0.056, 0.3894, 0.604], ["O", 0.9116, 0.0006, 0.7169], ["O", 0.2243, 0.7289, 0.7428], ["O", 0.1905, 0.435, 0.6579], ["Zr", 0.9242, 0.1813, 0.6846], ["Zr", 0.2824, 0.5335, 0.7855], ["Zr", 0.6258, 0.6098, 0.8048], ["O", 0.5774, 0.7573, 0.8535], ["Zr", 0.611, 0.8251, 0.6105], ["N", 0.9773, 0.1709, 0.6072], ["Zr", 0.1194, 0.6221, 0.6854], ["N", 0.2725, 0.2248, 0.5839], ["O", 0.7627, 0.7121, 0.9707], ["O", 0.1278, 0.1904, 0.7082], ["O", 0.6209, 0.7246, 0.6762], ["O", 0.5882, 0.0366, 0.5831], ["O", 0.5555, 0.0979, 0.8633], ["N", 0.7515, 0.2513, 0.493], ["O", 0.0498, 0.8505, 0.9745], ["O", 0.8049, 0.8842, 0.5829], ["Zr", 0.2041, 0.8655, 0.8002], ["O", 0.2199, 0.0641, 0.4993], ["O", 0.5755, 0.1106, 0.9513], ["O", 0.6125, 0.4476, 0.6887], ["O", 0.845, 0.2983, 0.7446], ["O", 0.4987, 0.4352, 0.5995], ["O", 0.7497, 0.6245, 0.5107], ["O", 0.7607, 0.9432, 0.9406], ["O", 0.9522, 0.1455, 0.9758], ["O", 0.3216, 0.4353, 0.4787], ["O", 0.4315, 0.205, 0.683], ["Zr", 0.5054, 0.3014, 0.8399], ["Zr", 0.2564, 0.7365, 0.5773], ["N", 0.3579, 0.9095, 0.853], ["O", 0.717, 0.1609, 0.6797], ["O", 0.9452, 0.19, 0.8844], ["Zr", 0.5382, 0.9554, 0.8096], ["Zr", 0.7585, 0.0793, 0.8881], ["Zr", 0.9189, 0.7118, 0.5634], ["O", 0.464, 0.7443, 0.5739], ["O", 0.5481, 0.8489, 0.4838], ["O", 0.4575, 0.5118, 0.8494], ["N", 0.2657, 0.7422, 0.4935], ["Zr", 0.3644, 0.3814, 0.5501], ["O", 0.0609, 0.6587, 0.6153], ["O", 0.7872, 0.6039, 0.7552], ["O", 0.088, 0.5081, 0.7515], ["O", 0.636, 0.8274, 0.7635], ["O", 0.2227, 0.5144, 0.5656], ["O", 0.2357, 0.2875, 0.9746], ["O", 0.3622, 0.4013, 0.7312], ["O", 0.5075, 0.1656, 0.7794]]}, "structure_after_r2scan": {"lattice_angstrom": [[8.708, 4.354, 0.0], [-4.354, 8.708, 0.0], [0.0, 0.0, 28.526]], "sites_fractional": [["Si", 0.9689, 0.0047, 0.4649], ["Si", 0.3227, 0.1049, 0.458], ["Si", 0.1835, 0.3948, 0.4505], ["Si", 0.4813, 0.4856, 0.4572], ["Si", 0.403, 0.7968, 0.4595], ["Si", 0.6865, 0.8948, 0.4539], ["Si", 0.6128, 0.2064, 0.4581], ["Si", 0.8971, 0.2993, 0.4592], ["Si", 0.8278, 0.6154, 0.4609], ["Si", 0.1249, 0.709, 0.4592], ["C", 0.2502, 0.2445, 0.4183], ["C", 0.356, 0.95, 0.4207], ["C", 0.4538, 0.6453, 0.4215], ["C", 0.5514, 0.3498, 0.4189], ["C", 0.6487, 0.0519, 0.4194], ["C", 0.7532, 0.7474, 0.4198], ["C", 0.8506, 0.456, 0.4229], ["C", 0.9463, 0.149, 0.4212], ["C", 0.0531, 0.8599, 0.4249], ["C", 0.1497, 0.5549, 0.4182], ["Si", 0.0979, 0.1951, 0.3819], ["Si", 0.2012, 0.9051, 0.3836], ["Si", 0.3018, 0.5999, 0.3812], ["Si", 0.4005, 0.2988, 0.3805], ["Si", 0.5005, 0.0005, 0.3811], ["Si", 0.6022, 0.6963, 0.382], ["Si", 0.7013, 0.4037, 0.3823], ["Si", 0.7994, 0.0999, 0.3816], ["Si", 0.9039, 0.8027, 0.3826], ["Si", 0.9989, 0.5027, 0.3814], ["C", 0.15, 0.05, 0.3434], ["C", 0.45, 0.15, 0.3434], ["C", 0.35, 0.45, 0.3434], ["C", 0.65, 0.55, 0.3434], ["C", 0.55, 0.85, 0.3434], ["C", 0.85, 0.95, 0.3434], ["C", 0.75, 0.25, 0.3434], ["C", 0.05, 0.35, 0.3434], ["C", 0.95, 0.65, 0.3434], ["C", 0.25, 0.75, 0.3434], ["Si", 0.0, 0.0, 0.3053], ["Si", 0.3, 0.1, 0.3053], ["Si", 0.2, 0.4, 0.3053], ["Si", 0.5, 0.5, 0.3053], ["Si", 0.4, 0.8, 0.3053], ["Si", 0.7, 0.9, 0.3053], ["Si", 0.6, 0.2, 0.3053], ["Si", 0.9, 0.3, 0.3053], ["Si", 0.8, 0.6, 0.3053], ["Si", 0.1, 0.7, 0.3053], ["C", 0.25, 0.25, 0.2671], ["C", 0.35, 0.95, 0.2671], ["C", 0.45, 0.65, 0.2671], ["C", 0.55, 0.35, 0.2671], ["C", 0.65, 0.05, 0.2671], ["C", 0.75, 0.75, 0.2671], ["C", 0.85, 0.45, 0.2671], ["C", 0.95, 0.15, 0.2671], ["C", 0.05, 0.85, 0.2671], ["C", 0.15, 0.55, 0.2671], ["Si", 0.1, 0.2, 0.2289], ["Si", 0.2, 0.9, 0.2289], ["Si", 0.3, 0.6, 0.2289], ["Si", 0.4, 0.3, 0.2289], ["Si", 0.5, 1.0, 0.2289], ["Si", 0.6, 0.7, 0.2289], ["Si", 0.7, 0.4, 0.2289], ["Si", 0.8, 0.1, 0.2289], ["Si", 0.9, 0.8, 0.2289], ["Si", 1.0, 0.5, 0.2289], ["C", 0.15, 0.05, 0.1908], ["C", 0.45, 0.15, 0.1908], ["C", 0.35, 0.45, 0.1908], ["C", 0.65, 0.55, 0.1908], ["C", 0.55, 0.85, 0.1908], ["C", 0.85, 0.95, 0.1908], ["C", 0.75, 0.25, 0.1908], ["C", 0.05, 0.35, 0.1908], ["C", 0.95, 0.65, 0.1908], ["C", 0.25, 0.75, 0.1908], ["Si", 0.0, 0.0, 0.1526], ["Si", 0.3, 0.1, 0.1526], ["Si", 0.2, 0.4, 0.1526], ["Si", 0.5, 0.5, 0.1526], ["Si", 0.4, 0.8, 0.1526], ["Si", 0.7, 0.9, 0.1526], ["Si", 0.6, 0.2, 0.1526], ["Si", 0.9, 0.3, 0.1526], ["Si", 0.8, 0.6, 0.1526], ["Si", 0.1, 0.7, 0.1526], ["C", 0.25, 0.25, 0.1145], ["C", 0.35, 0.95, 0.1145], ["C", 0.45, 0.65, 0.1145], ["C", 0.55, 0.35, 0.1145], ["C", 0.65, 0.05, 0.1145], ["C", 0.75, 0.75, 0.1145], ["C", 0.85, 0.45, 0.1145], ["C", 0.95, 0.15, 0.1145], ["C", 0.05, 0.85, 0.1145], ["C", 0.15, 0.55, 0.1145], ["Si", 0.0982, 0.2026, 0.0776], ["Si", 0.2036, 0.903, 0.0751], ["Si", 0.3012, 0.6039, 0.0768], ["Si", 0.3972, 0.3018, 0.0769], ["Si", 0.4989, 0.9978, 0.0724], ["Si", 0.6038, 0.6979, 0.0744], ["Si", 0.6994, 0.3955, 0.0765], ["Si", 0.7975, 0.0949, 0.075], ["Si", 0.8995, 0.7974, 0.0762], ["Si", 0.9991, 0.5007, 0.0777], ["C", 0.1465, 0.0558, 0.039], ["C", 0.4375, 0.1535, 0.0365], ["C", 0.3491, 0.4546, 0.0402], ["C", 0.6524, 0.5416, 0.0382], ["C", 0.5588, 0.8455, 0.0309], ["C", 0.8496, 0.9434, 0.0365], ["C", 0.7441, 0.2435, 0.0368], ["C", 0.0463, 0.3527, 0.0404], ["C", 0.9513, 0.6465, 0.0389], ["C", 0.2571, 0.7536, 0.0358], ["Si", 0.001, 0.9979, 0.002], ["Si", 0.2729, 0.1355, 0.9987], ["Si", 0.1928, 0.4213, 0.0047], ["Si", 0.4996, 0.493, 0.0003], ["Si", 0.4164, 0.7654, 0.9945], ["Si", 0.7275, 0.8704, 0.9906], ["Si", 0.5841, 0.2093, 0.9992], ["Si", 0.9004, 0.2937, 0.0024], ["Si", 0.8074, 0.5776, 0.0006], ["Si", 0.0994, 0.7055, 0.0025], ["O", 0.1882, 0.0729, 0.805], ["N", 0.352, 0.6467, 0.664], ["Zr", 0.9378, 0.4457, 0.7842], ["Zr", 0.4176, 0.4478, 0.6637], ["O", 0.0282, 0.8112, 0.8013], ["Zr", 0.3171, 0.181, 0.7461], ["O", 0.2586, 0.052, 0.9504], ["O", 0.0575, 0.3907, 0.8429], ["O", 0.9307, 0.4741, 0.5628], ["O", 0.2981, 0.3169, 0.8062], ["O", 0.6507, 0.3877, 0.7911], ["O", 0.7373, 0.2717, 0.5881], ["O", 0.4817, 0.6188, 0.765], ["O", 0.4916, 0.9151, 0.6605], ["Zr", 0.7104, 0.4498, 0.5593], ["O", 0.287, 0.9352, 0.602], ["O", 0.9825, 0.079, 0.5175], ["O", 0.5478, 0.4645, 0.5092], ["O", 0.4084, 0.8462, 0.944], ["N", 0.8616, 0.4345, 0.9663], ["O", 0.1448, 0.5606, 0.9741], ["Zr", 0.8923, 0.3885, 0.8937], ["O", 0.9516, 0.7114, 0.6984], ["Zr", 0.8081, 0.0988, 0.5646], ["Zr", 0.6441, 0.2647, 0.7271], ["O", 0.944, 0.4287, 0.6617], ["O", 0.3928, 0.9409, 0.7573], ["O", 0.0852, 0.8377, 0.5543], ["Zr", 0.4578, 0.7741, 0.7127], ["O", 0.2684, 0.6603, 0.8394], ["Zr", 0.4277, 0.6948, 0.888], ["O", 0.3646, 0.2171, 0.883], ["O", 0.4644, 0.1702, 0.4859], ["O", 0.8291, 0.5232, 0.8461], ["O", 0.8193, 0.9355, 0.4857], ["Zr", 0.4358, 0.0814, 0.6229], ["Zr", 0.1738, 0.2129, 0.8541], ["O", 0.5451, 0.3535, 0.9729], ["O", 0.7266, 0.2795, 0.8803], ["O", 0.982, 0.661, 0.487], ["Zr", 0.1456, 0.0534, 0.5667], ["O", 0.7905, 0.973, 0.8226], ["Zr", 0.8776, 0.8377, 0.7574], ["Zr", 0.4295, 0.0307, 0.9121], ["O", 0.7533, 0.6181, 0.6061], ["N", 0.4513, 0.6166, 0.9632], ["Zr", 0.7949, 0.575, 0.6784], ["O", 0.0503, 0.3481, 0.4823], ["Zr", 0.0706, 0.3821, 0.605], ["O", 0.9385, 0.9883, 0.7193], ["O", 0.2487, 0.7199, 0.7442], ["O", 0.2078, 0.4233, 0.6588], ["Zr", 0.9477, 0.168, 0.6873], ["Zr", 0.3045, 0.5225, 0.7855], ["Zr", 0.6493, 0.6005, 0.807], ["O", 0.6036, 0.7488, 0.8557], ["Zr", 0.623, 0.8133, 0.6113], ["N", 0.9916, 0.1607, 0.6089], ["Zr", 0.1407, 0.612, 0.6858], ["N", 0.2863, 0.2135, 0.5857], ["O", 0.7611, 0.7128, 0.9714], ["O", 0.1522, 0.1775, 0.7105], ["O", 0.646, 0.7229, 0.6778], ["O", 0.6012, 0.0274, 0.585], ["O", 0.5896, 0.0798, 0.8659], ["N", 0.7543, 0.2521, 0.4927], ["O", 0.051, 0.8506, 0.9753], ["O", 0.8159, 0.8733, 0.584], ["Zr", 0.2292, 0.8546, 0.8019], ["O", 0.2251, 0.0626, 0.4997], ["O", 0.5833, 0.0987, 0.9575], ["O", 0.6344, 0.4381, 0.6886], ["O", 0.8699, 0.2905, 0.7459], ["O", 0.5126, 0.4198, 0.5983], ["O", 0.7564, 0.6187, 0.5121], ["O", 0.7707, 0.9402, 0.9394], ["O", 0.9502, 0.1464, 0.9762], ["O", 0.3249, 0.4356, 0.4792], ["O", 0.4529, 0.1924, 0.6841], ["Zr", 0.5386, 0.291, 0.8426], ["Zr", 0.2674, 0.728, 0.575], ["N", 0.3842, 0.8996, 0.8539], ["O", 0.7407, 0.1489, 0.6828], ["O", 0.9767, 0.1801, 0.8844], ["Zr", 0.5608, 0.9448, 0.8105], ["Zr", 0.7961, 0.0638, 0.8845], ["Zr", 0.9303, 0.702, 0.5642], ["O", 0.4745, 0.7334, 0.5744], ["O", 0.5497, 0.8493, 0.4837], ["O", 0.4896, 0.5002, 0.8524], ["N", 0.2684, 0.7409, 0.4933], ["Zr", 0.376, 0.3676, 0.5492], ["O", 0.082, 0.6524, 0.6157], ["O", 0.8113, 0.5948, 0.7574], ["O", 0.1117, 0.4987, 0.752], ["O", 0.6566, 0.8136, 0.7653], ["O", 0.2359, 0.5017, 0.5661], ["O", 0.234, 0.2877, 0.974], ["O", 0.3878, 0.3879, 0.7325], ["O", 0.5329, 0.1558, 0.7821]]}, "definitions": "The barrier for holes is the channel's valence edge less the insulator's, and that for electrons is the insulator's conduction edge less the channel's. By our own rule, the glass's valence edge passes over one filled level for every 20 anions, which in oxides usually puts it 0.2 to 0.7 eV under the highest, and with nitrogen can put it further. Its conduction edge passes over up to as many empty levels that are spread over fewer than ten atoms.", "run_times": ["r²SCAN and HSE06 on the channel's crystal in our DFT code (8 atoms): 9 s on 16 vCPUs (AMD EPYC).", "melt, quench and vibrations of the glass with PET-MAD, 6 runs (99 atoms): 1,173 to 2,043 s each on 4 vCPUs (AMD EPYC, Intel Xeon).", "r²SCAN relaxation of the glass in our DFT code, 6 runs (99 atoms): 108 to 392 s each on 16 vCPUs (AMD EPYC).", "levels of the glass in our DFT code, once with HSE06 and twice with dielectric-dependent PBE0, 6 runs (99 atoms): 217 to 528 s each on 16 vCPUs (AMD EPYC, Intel Xeon).", "melt and quench of the insulator on the channel with PET-MAD, 10 runs (230 atoms): 842 to 1,362 s each on 16 vCPUs (AMD EPYC).", "r²SCAN relaxation of the stack in our DFT code, 10 runs (230 atoms): 89 to 198 s each on 16 vCPUs (AMD EPYC, Intel Xeon)."]}